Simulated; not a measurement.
{"formula": "ZrTi2N", "space_group": "Cmmm", "property": "pair of antisites", "of": {"defect": "Ti and Zr on each other's sites", "charge": 0}, "method": {"name": "r²SCAN supercell, relaxed in a fixed cell", "program": "dft", "known_error": "It wasn't checked against measurement; in our tests larger cells changed it by up to 0.52 eV, and may change it by more where the two atoms aren't neighbours or leave their sites."}, "notes": ["Two nearby atoms of unlike elements, from among Ti and Zr, were exchanged in a supercell of 48 atoms that repeats every 9.3 Å, and all atoms were relaxed in the fixed cell."], "values": {"energy_to_exchange_two_nearby_atoms_eV": 0.66}, "structure": {"cell": {"a": 4.665, "b": 8.489, "c": 3.058}, "sites": [["Zr", "2a", 0, 0, 0], ["Ti", "4j", 0, 0.3394, 0.5], ["N", "2b", 0.5, 0, 0]], "relaxed_in": "r²SCAN", "starting_structure": "a calculated one, made by putting other elements into a structure from the Materials Project or the Crystallography Open Database and relaxing it with the learned potential PET-OMat"}, "ground_state": {"method": "r²SCAN", "program": "dft", "energy_above_hull_meV_per_atom": 0, "magnetic_order": "none"}, "notes_on_the_results": {"notes": ["The cheapest pair is Ti–Zr (3.26 Å), whose exchange takes 0.66 eV.", "The mean distance to the atoms that were nearest to each site goes from 2.05 to 2.18 Å with Zr on Ti's site (2 N) and from 2.33 to 2.26 Å with Ti on Zr's site (2 N).", "A learned potential (PET-OMat) gave DFT its first guesses, and found no other low minimum by pushing the atoms around this pair, leaving aside any in which it goes back. Also relaxed: Ti–Zr (3.10 Å), 0.01 eV higher."]}, "run_times": {"this_property": ["The learned potential PET-OMat, relaxations of a supercell with an antisite pair (48 atoms, 2 defect positions): 33 s on 16 vCPUs (AMD EPYC).", "r²SCAN relaxation in a fixed cell, 3 runs (48 atoms, 3×3×3 k-mesh, 4 steps): 29 to 39 s each on 16 vCPUs (AMD EPYC), summing to 98 s.", "r²SCAN single point, 6 runs (48 atoms): from 37 s (3×3×3 k-mesh, spin-polarised) to 3.9 min (240 k-points) on 16 vCPUs (AMD EPYC), summing to 10 min.", "r²SCAN single point, 2 runs (4 atoms): 6 s (324 k-points) and 15 s (2,880 k-points) on 4 vCPUs (AMD EPYC).", "Together these used 3.3 vCPU-hours.", "Its runs, timed or not, include those on the perfect crystal."]}}